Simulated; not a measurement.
{"formula": "BaCa2Zr2O7", "space_group": "Imm2", "property": "band gap", "method": {"name": "HSE06, without phonons or spin–orbit coupling, but for the values that name the coupling", "program": "dft", "known_error": "In our tests on crystals other than halides to which it gave 4 to 6 eV, HSE06 missed 14 measured band gaps by 0.4 eV on average, nearly always too narrow, and 28 edges of absorption by as much, either way."}, "notes": ["Coordinates of k are in the reciprocal axes of the conventional cell."], "values": {"band_gap_eV": 4.52, "gap_type": "indirect", "valence_top_at": "zone-boundary point k = (0.5, 0.5, 0.5)", "conduction_bottom_at": "Γ", "least_direct_gap_eV": 5.1, "least_direct_gap_at": "Γ", "band_gap_with_spin_orbit_eV": 4.52}, "structure": {"cell": {"a": 4.332, "b": 18.405, "c": 4.399}, "sites": [["Ba", "2a", 0, 0, 0], ["Ca", "4d", 0, 0.252, 0.4727], ["Zr", "4d", 0, 0.3898, 0.9941], ["O", "2b", 0, 0.5, 0.9494], ["O", "4d", 0, 0.1137, 0.472], ["O", "4d", 0, 0.2766, 0.9712], ["O", "4d", 0, 0.3867, 0.4623]], "relaxed_in": "r²SCAN", "starting_structure": "a calculated one from the Alexandria database"}, "ground_state": {"method": "r²SCAN", "program": "dft", "energy_above_hull_meV_per_atom": 105, "band_gap_eV": 3.51, "magnetic_order": "none"}, "notes_on_the_results": {"notes": ["Spin–orbit coupling doesn't change the gap in r²SCAN on this structure, and so is taken not to change HSE06's."]}, "run_times": {"this_property": ["HSE06 single point with band energies (12 atoms, 35 k-points, bands at 3 k-points): 15 s on 16 vCPUs (AMD EPYC).", "r²SCAN+SOC single point with band energies (12 atoms, 64 k-points, with a search for the band edges over many further k-points): 26 s on 16 vCPUs (AMD EPYC).", "Together these used 11 vCPU-minutes.", "Of these, the runs added for a study of the band edges with spin–orbit coupling (methods run: r²SCAN+SOC) used 6.9 vCPU-minutes.", "A calculation may also rest on runs that weren't added for it."]}}